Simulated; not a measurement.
{"formula": "Ti8FeZn3", "space_group": "P4/mmm", "property": "Mössbauer parameters", "of": {"nucleus": "57Fe"}, "method": {"name": "r²SCAN", "program": "dft", "known_error": "In our tests its isomer shifts missed 37 measured ones by 0.07 mm/s on average, and its splittings were typically a quarter off, but far more in FeSi, FeP and FeSe and where d orbitals are nearly degenerate."}, "notes": ["The parameters are for atoms at rest. Velocities are for the γ ray of 14.41 keV. The splitting has the sign of eQVzz, for the excited level's tabulated quadrupole moment Q of +160 mb (Stone, IAEA, INDC(NDS)-0833, 2021).", "The isomer shift is against α-iron, at room temperature, from the density at the nucleus by a straight line that is fitted to the measured shifts of 37 sites.", "The remaining notes are on the crystal's structure and ground state.", "r²SCAN puts the magnetic metals Cr, Fe and Co too low in energy beside many of their compounds, so one that has been made can seem unstable, most of all where that element is among its competing phases."], "values": {"sites": {"Fe": {"isomer_shift_mm_per_s": -0.26, "quadrupole_splitting_mm_per_s": -0.05, "Vzz_1e21_V_per_m2": -0.31, "asymmetry": 0, "Vzz_axis": "along c"}}}, "structure": {"cell": {"a": 2.984, "c": 20.972}, "sites": [["Ti", "2g", 0, 0, 0.1585], ["Ti", "2g", 0, 0, 0.3272], ["Ti", "2h", 0.5, 0.5, 0.0696], ["Ti", "2h", 0.5, 0.5, 0.4161], ["Fe", "1a", 0, 0, 0], ["Zn", "1b", 0, 0, 0.5], ["Zn", "2h", 0.5, 0.5, 0.2428]], "relaxed_in": "r²SCAN", "starting_structure": "a guess, made by putting other elements into another crystal's structure, and relaxing or resizing it with learned potentials"}, "ground_state": {"method": "r²SCAN", "program": "dft", "energy_above_hull_meV_per_atom": 11, "magnetic_order": "none"}, "notes_on_the_results": {"notes": ["By Löwdin's projections, Fe's d orbitals hold 7.02 electrons, and dxy + dx²−y² − (dxz + dyz)/2 − dz² is 0.00, with z along the axis of Vzz. These counts move charge from anions to cations, so they compare only between sites with like neighbours, and to about 0.03 electron. A positive imbalance makes Vzz more positive, but uneven p orbitals, which aren't counted, often outweigh it."]}, "run_times": {"this_property": ["r²SCAN single point with electric field gradients (12 atoms, 968 k-points): 22 s on 16 vCPUs (AMD EPYC).", "r²SCAN single point with electric field gradients (12 atoms, 576 k-points): 35 s on 4 vCPUs (AMD EPYC).", "r²SCAN single point (12 atoms, 576 k-points): 46 s on 4 vCPUs (AMD EPYC).", "Together these used 11 vCPU-minutes."]}}